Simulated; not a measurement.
{"material": "amorphous Ge₅Se₅₀Te₄₅", "nominal_atomic_percent": {"Ge": 5.0, "Se": 50.0, "Te": 45.0}, "how_its_cells_were_made": "A learned potential (a NEP) cooled 6 melts of about 100 atoms (starting temperature 1200 K) at 0.7 K/ps, under 0.3 GPa, and another, PET-MAD, annealed them. VASP, in r²SCAN+rVV10 without spin, then relaxed each glass's atoms and volume at 0 K. The melts were cooled under a load, which was chosen to bring six trial glasses near their measured densities. So fast a quench leaves more disorder than a real glass has, and the composition may really crystallise or unmix.", "cells": 5, "density": {"method": "The volume that VASP's r²SCAN+rVV10 gave after the learned potential's quench.", "known_error": "It was about 4% under the measured density in 32 chalcogenide glasses and films.", "g_per_cm3": 5.02}, "thermal_conductivity": {"method": "Calculated by the harmonic theory of Allen and Feldman, in r²SCAN+rVV10 without spin, by our plane-wave PAW DFT code. That relaxed each cell's atoms again at its volume, to 0.003 eV/Å, and found its force constants by perturbation theory, at 300 eV and Γ. They were interpolated to 4×4×4 wavevectors, with the long-ranged forces of the Born charges. Those forces are left out in cells 2, 3, 4 and 5, where the filled and empty levels at that k-point, which may be a defect's, lie within 0.5 eV, and the levels there are smeared by 0.05 eV. A mode's diffusivity sums its couplings to the others by the heat flux, and we gave that sum's delta function a Gaussian's standard deviation of 0.29 to 0.3 meV, which is four spacings of the lower half of the modes. The modes have Bose–Einstein statistics, and the structure is frozen at every temperature. Anharmonicity, the long free paths of sound waves, any electrons' heat and a film's interfaces are left out.", "known_error": "It usually reads low, and it failed its check on changes. For about 35 chalcogenide glasses and films at room temperature, it gave a median of about 0.75 of the measured value, and 0.6 to 1.15 for eight in ten. Most bulk selenides read about 0.7, as did Ge₂Sb₂Te₅, the best-measured film, while one laboratory's films and two Te-rich glasses mostly read high. It followed the changes among bulk Ge–Ga–Se glasses, but among like tellurides it did worse than assuming none. Other temperatures are unchecked, and many such glasses soften or crystallise below 600 K.", "numerical_tests": "In tests on about ten chalcogenide cells, another k-point moved the value at 300 K by up to 4%, and the recommended 500 eV by about 1% at most. Leaving out the Born charges' forces lowered it by 2 to 6%. VASP's force constants, with our own sum, gave 7% more in one cell. Twice the atoms moved GeSe₂'s by −1 ± 3%.", "cautions": ["Some of these results are doubtful; see the notes after them."], "at_300_k_w_per_m_k": 0.133, "its_standard_error_over_the_cells": 0.002, "by_cell_at_300_k_w_per_m_k": {"1": 0.132, "2": 0.128, "3": 0.142, "4": 0.132, "5": 0.132}, "thermal_diffusivity_at_300_k_mm2_per_s": 0.111, "by_temperature_w_per_m_k": {"100 K": 0.126, "150 K": 0.13, "200 K": 0.132, "250 K": 0.133, "300 K": 0.133, "400 K": 0.134, "500 K": 0.134, "600 K": 0.134}, "notes_on_the_results": {"cautions": ["In cells 1 and 2, some interpolated modes away from Γ are imaginary, and are left out."]}}, "minimum_thermal_conductivity": {"method": "Cahill and Pohl's formula, for comparison, with the speeds of sound from Voigt's averages of VASP's r²SCAN+rVV10 elastic constants. For those a learned potential proposed how the ions follow a strain.", "known_error": "It reads high. For about 35 chalcogenides, the value at 300 K was a median 1.3 times the measured one, and 1.1 to 2.1 for eight in ten. Such cells' Young's moduli average about 14% under the measured ones, so the speeds are probably a little low.", "longitudinal_and_transverse_speeds_km_per_s": [2.06, 1.11], "at_300_k_w_per_m_k": 0.23, "at_high_temperature_w_per_m_k": 0.23}, "thermodynamics": {"method": "Our harmonic sums over the same r²SCAN+rVV10 modes of our DFT code, at constant volume.", "known_error": "They weren't checked against measurements. They leave out anharmonicity, expansion, the glass transition and the configurational entropy.", "heat_capacity_j_per_g_k": {"100 K": 0.195, "150 K": 0.219, "200 K": 0.231, "250 K": 0.236, "300 K": 0.24, "400 K": 0.243, "500 K": 0.245, "600 K": 0.246}, "vibrational_entropy_at_300_k_j_per_k_and_mole_of_atoms": 47.6, "zero_point_energy_mev_per_atom": 20.7}, "vibrations": {"method": "Our sums over the same harmonic r²SCAN+rVV10 modes and Allen–Feldman diffusivities of our DFT code, with the cells pooled. A participation ratio is 1 where all atoms share a mode's energy equally.", "known_error": "They weren't checked against measurements. In four cells of various glasses, VASP's wavenumbers agreed within about 5 cm⁻¹ (root mean square). So small a cell describes the lowest band poorly, and overstates a localised mode's participation ratio.", "columns": ["per cent of the modes", "their mean diffusivity in mm²/s", "per cent of the conductivity at 300 K", "their mean participation ratio at Γ", "per cent of the infrared intensity at Γ, by the Born charges of cell 1"], "by_wavenumber_per_cm": {"0 to 20": [4.3, 0.406, 16.1, 0.43, 1.3], "20 to 40": [13.0, 0.247, 29.9, 0.47, 5.0], "40 to 60": [14.0, 0.171, 22.2, 0.48, 8.0], "60 to 80": [13.4, 0.124, 15.4, 0.43, 9.5], "80 to 100": [11.8, 0.086, 9.3, 0.36, 10.1], "100 to 120": [7.1, 0.047, 3.1, 0.23, 9.1], "120 to 140": [4.4, 0.024, 1.0, 0.11, 9.8], "140 to 160": [3.9, 0.016, 0.6, 0.08, 9.7], "160 to 180": [5.4, 0.016, 0.8, 0.09, 7.7], "180 to 200": [6.3, 0.015, 0.8, 0.09, 6.1], "200 to 220": [6.5, 0.011, 0.6, 0.08, 2.7], "220 to 240": [2.9, 0.004, 0.1, 0.05, 3.1], "240 to 260": [2.6, 0.003, 0.1, 0.04, 6.1], "260 to 280": [2.4, 0.003, 0.1, 0.05, 6.0], "280 to 300": [1.7, 0.002, 0.0, 0.04, 4.2], "300 to 320": [0.4, 0.0, 0.0, 0.04, 1.7]}}, "notes_on_the_results": {"remarks": ["One melt gave no relaxation. The relaxation stalled."]}, "run_times": ["r²SCAN+rVV10 relaxation, perturbation theory with a field and Allen–Feldman sums in our DFT code (100 atoms): 3,150 s on 16 vCPUs (AMD EPYC).", "r²SCAN+rVV10 relaxation, perturbation theory and Allen–Feldman sums in our DFT code, 4 runs (100 atoms): 2,660 to 3,449 s each on 16 vCPUs (AMD EPYC)."]}